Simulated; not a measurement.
{"formula": "RaSeS2", "space_group": "P-42_1m", "property": "refractive index and optical absorption", "method": {"name": "r²SCAN+rVV10 by independent particles, moved to HSE06's gap, without excitons, local fields, phonons or spin–orbit coupling", "program": "dft", "known_error": "In our tests on 54 crystals with direct gaps over 1.2 eV, it missed the refractive index measured below the gap by 3% on average, while Abbe numbers were about a quarter too high, and absorption near the edge was often only half the measured."}, "notes": ["Local fields, which are strong in a molecule or a molecular ion, would lower the index most along its bonds, and can halve the birefringence.", "The onsets share the error of HSE06's gap. In our tests on 150 semiconductors to which it gave 1 to 4 eV, HSE06 missed the measured gap by 0.3 eV on average, and was up to about 1 eV too narrow in ionic ones.", "The remaining notes are on the crystal's structure and ground state.", "Nearly all the compounds of Ra from which the hull is built are copies of like elements' compounds, so a missing competing phase is likelier than usual.", "The gap in r²SCAN+rVV10 is typically 20 to 30% too narrow, by our tests."], "structure": {"cell": {"a": 7.181, "c": 4.197}, "sites": [["Ra", "2a", 0, 0, 0], ["Se", "2c", 0, 0.5, 0.1887], ["S", "4e", 0.1822, 0.6822, 0.4856]], "relaxed_in": "r²SCAN+rVV10", "starting_structure": "a guess, made by putting other elements into another crystal's structure, with its cell estimated from like compounds, by learned potentials and a fit to DFT's volumes"}, "values": {"refractive_index_at_long_wavelengths": 2.45, "electronic_permittivity": 5.98, "refractive_index_at_589_nm": 2.61, "refractive_index_at_589_nm_by_polarisation": {"across c": 2.64, "along c": 2.54}, "birefringence_at_long_wavelengths": 0.081, "birefringence_at_589_nm": 0.109, "abbe_number": null, "onset_of_direct_absorption_at_1_per_μm_eV": 2.62, "onset_above_band_gap_eV": 0.3, "onset_of_direct_absorption_at_10_per_μm_eV": 3.56, "direct_absorption_at_589_nm_per_μm": 0, "efficiency_of_an_ideal_solar_cell_0.5_μm_thick_by_direct_absorption_percent": 9.7}, "ground_state": {"method": "r²SCAN+rVV10", "program": "dft", "energy_above_hull_meV_per_atom": 0, "magnetic_order": "none"}, "notes_on_the_results": {"notes": ["Every transition is moved up by 0.69 eV, which makes the least direct gap 2.32 eV, as in HSE06. That is also its band gap.", "The transition across r²SCAN+rVV10's least direct gap, at Γ, is weak: its Kane energy 2|p|²/m is 0.18 eV, as a mean over polarisations (0.27 across c and 0.00 along c). That is summed over the 2 transitions within about 0.03 eV of the lowest. The first transition at that point whose mean Kane energy is 1 eV or more lies 1.48 eV higher.", "Direct absorption that is under 1 per μm, but can still matter in a thick piece, begins at the least direct gap of 2.32 eV.", "Some polarisation reaches 1 per μm at 2.58 eV, and at 2.98 eV all of them do, a spread of 0.40 eV. By axis, it is first reached at 2.58 eV across c and 2.98 eV along c.", "Up to 9 eV, the mean ε₂, smoothed by 0.1 eV, has peaks of 8.0 at 4.6 eV, 7.9 at 5.3 eV, 6.3 at 6.2 eV and 8.5 at 8.2 eV.", "The mean index rises by 0.1722 from 656 to 486 nm, for an Abbe number of 9.4, which doesn't count, since the crystal absorbs at or near those wavelengths.", "Sunlight (AM1.5G) offers 8.7 mA/cm² above the band gap of 2.32 eV, of which a film 500 nm thick on a mirror, with no reflection at its front, absorbs 5.3. With only the radiative loss of a perfect absorber with that gap, a film's efficiency would be 9.7%."]}, "run_times": {"this_property": ["HSE06 single point with band energies (8 atoms, 54 k-points, bands at 3 k-points): 25 s on 16 vCPUs (Intel Xeon).", "r²SCAN+rVV10 single point with independent-particle optics, 2 runs (8 atoms, 72 k-points): 29 s (1 k-point for the optics, 25 empty bands) and 3.3 min (50 empty bands, k·p interpolation between the k-points) on 4 vCPUs (Intel Xeon).", "Together these used 22 vCPU-minutes."]}}